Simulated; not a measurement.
{"formula": "Hf5NiSb3", "space_group": "P6_3/mcm", "property": "Bader charges", "method": {"name": "r²SCAN, with Bader's analysis of the density", "program": "our DFT code", "known_error": "In our tests on over 100 crystals, our DFT code's and VASP's mean charges of an element differed by 0.01 e in the median, and by about 0.3 e at most, in perchlorates, where our DFT code's match a calculation with all the electrons."}, "notes": ["Sites are numbered by element in the order of the structure's list, and are given only where an element's atoms differ by 0.05 e or more.", "A Bader charge is not an oxidation state: in a salt it's usually smaller, and in an alloy it also counts how the atoms share the space.", "Our own script averages the atoms' charges, and gives any maximum of the density on a bond between two like atoms of a non-metal or metalloid to those atoms.", "Electrons between the atoms, as in an electride, count as an atom's unless the density has a maximum there.", "The values leave out spin–orbit coupling."], "structure": {"cell": {"a": 8.536, "c": 5.692}, "sites": [["Hf", "4d", "1/3", "2/3", 0], ["Hf", "6g", 0.2552, 0, 0.25], ["Ni", "2b", 0, 0, 0], ["Sb", "6g", 0.6106, 0, 0.25]], "relaxed_in": "r²SCAN", "starting_structure": "a calculated one from the Materials Project"}, "values": {"mean_charges_e": {"Hf": 1.21, "Ni": -1.43, "Sb": -1.54}, "charges_of_unlike_sites_e": {"Hf1": 0.93, "Hf2": 1.4}, "mean_basin_volumes_Å3": {"Hf": 15.7, "Ni": 17.6, "Sb": 27.8}}, "ground_state": {"method": "r²SCAN", "program": "our DFT code", "energy_above_hull_meV_per_atom": 11, "magnetic_order": "none"}, "run_times": {"this_property": ["Our DFT code, r²SCAN single point with Bader charges (18 atoms, 324 k-points): 33 s on 16 vCPUs (AMD EPYC)."]}}